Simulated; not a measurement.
{"formula": "K2BaCd2Te4", "space_group": "C2/m", "property": "relaxed structure and formation energy", "method": {"name": "r²SCAN+rVV10", "program": "dft"}, "notes": ["A learned potential took the relaxation's first steps, and DFT finished it. No distortion of lower symmetry was looked for, except any that an order of spins or orbitals brings, so the crystal may be unstable against one.", "The values with spin–orbit coupling rest on a further run, with no atom moved. All the others leave it out.", "The hull is built from a list of measured and predicted phases of these elements, in the same method. Most of those were relaxed by a learned potential and then loosely by DFT, which in a few left the potential's cell as it was.", "A label such as Te1 counts that element's sites, in the structure's order.", "The formation energy is relative to bcc K, bcc Ba, hcp Cd and trigonal Te.", "Our list of phases has no other structure of this formula, so none was compared.", "The gap in r²SCAN+rVV10 is typically 20 to 30% too narrow, by our tests."], "values": {"formation_energy_eV_per_atom": -1.136, "energy_above_hull_meV_per_atom": 22, "cohesive_energy_eV_per_atom": 3.0, "band_gap_eV": 1.55, "gap_is_direct": false, "least_direct_gap_eV": 1.68, "density_g_per_cm3": 4.67, "volume_Å3_per_atom": 37.53, "magnetic_order": "none", "formation_energy_with_spin_orbit_eV_per_atom": -1.13, "band_gap_with_spin_orbit_eV": 1.46, "least_direct_gap_with_spin_orbit_eV": 1.51, "dimensions_of_bonding": 3, "is_polar": false, "nearest_neighbours_Å": {"Cd–Te": 2.77, "Ba–Te": 3.41, "K–Te": 3.61}, "neighbours": {"K": "7 Te at 3.61 to 3.99 Å", "Ba": "6 Te (4 at 3.41 and 2 at 3.57 Å) [BaTe₆ octahedron, angles 86 to 94°]", "Cd": "4 Te (1 at 2.77, 2 at 2.91 and 1 at 2.97 Å) and 2 Cd at 3.51 Å [CdTe₄ tetrahedron, angles 103 to 117°]", "Te1": "3 Cd (2 at 2.91 and 1 at 2.97 Å), 1 Ba at 3.57 Å and 3 K (2 at 3.76 and 1 at 3.99 Å)", "Te2": "1 Cd at 2.77 Å, 2 Ba at 3.41 Å and 4 K (2 at 3.61 and 2 at 3.71 Å)"}, "shortest_distances_of_other_pairs_Å": {"Ba–Cd": 3.91}, "lowest_mixture_of_other_formulas": [{"formula": "K2CdTe2", "space_group": "Ibam", "share_of_atoms": 0.417, "formation_energy_eV_per_atom": -1.025, "structure_is_by_analogy": true}, {"formula": "Ba2CdTe3", "space_group": "Pnma", "share_of_atoms": 0.333, "formation_energy_eV_per_atom": -1.588, "structure_is_from": "the Materials Project"}, {"formula": "K2Cd3Te4", "space_group": "Pnma", "share_of_atoms": 0.25, "formation_energy_eV_per_atom": -0.804, "structure_is_from": "the Materials Project"}], "energy_above_that_mixture_meV_per_atom": 22}, "structure": {"cell": {"a": 17.787, "b": 4.653, "c": 8.749, "beta": 111.1}, "sites": [["K", "4i", 0.1215, 0, 0.552], ["Ba", "2a", 0, 0, 0], ["Cd", "4i", 0.3263, 0, 0.0162], ["Te", "4i", 0.2138, 0, 0.1981], ["Te", "4i", 0.4765, 0, 0.2642]], "relaxed_in": "r²SCAN+rVV10", "before_relaxation": {"source": "a calculated one from the Alexandria database", "space_group": "C2/m", "cell": {"a": 18.233, "b": 4.718, "c": 9.076, "beta": 113.1}, "sites": [["K", "4i", 0.1185, 0, 0.5651], ["Ba", "2a", 0, 0, 0], ["Cd", "4i", 0.3274, 0, 0.0214], ["Te", "4i", 0.2152, 0, 0.1895], ["Te", "4i", 0.4817, 0, 0.263]]}}, "notes_on_the_results": {"notes": ["Through its 6 Te, Ba shares edges with 2 Ba and 4 Cd, and corners with 2 Cd. Through its 4 Te, Cd shares edges with 2 Ba and 2 Cd, and corners with 1 Ba and 2 Cd (Cd–Te–Cd 106°). That count leaves out K.", "No moments survive from a start with parallel spins.", "The band gap is indirect, from a point near k = (1, 0.14, 0) to Γ. The least direct gap lies at Γ. Here k is in the reciprocal axes of the conventional cell."], "on_the_method": {"known_error": "On compounds with a large volume per atom in our tests, it missed measured formation enthalpies by 0.06 eV per atom and volumes by 1.7% on average. Its competing phases and elements may have used any of our builds. Put on one zero, their energies agreed within 0.13 meV per atom in nine of ten, but about one magnetic run in fifty ended in another state."}}, "run_times": {"relaxation_and_ground_state": ["The learned potential PET-MAD, first guess at the structure, which DFT may not use (9 atoms): 9 s on 4 vCPUs (AMD EPYC).", "r²SCAN+rVV10 single point, 2 runs (9 atoms): 16 s (24 k-points) and 22 s (36 k-points, spin-polarised) on 4 vCPUs (Intel Xeon).", "r²SCAN+rVV10 relaxation, 2 runs (9 atoms): 5 s (135 k-points, 2 steps) and 16 s (36 k-points, 8 steps) on 16 vCPUs.", "r²SCAN+rVV10 single point with band energies (9 atoms, 36 k-points, bands at 65 k-points): 6 s on 16 vCPUs (AMD EPYC).", "r²SCAN+rVV10 single point with band energies, 2 runs (9 atoms, 36 k-points): 26 s (bands at 15 k-points) and 32 s (bands at 33 k-points) on 4 vCPUs (Intel Xeon).", "r²SCAN+rVV10+SOC single point with band energies (9 atoms, 24 k-points, bands at 10 k-points): 13 s on 16 vCPUs (Intel Xeon).", "Together these used 18 vCPU-minutes."]}}